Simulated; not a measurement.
{"material": "amorphous In₇₀Zn₁₃Hf₁₀Sn₇ oxide", "family": "amorphous oxide semiconductors", "design": {"base": "In", "second": "Zn", "second_percent": 13, "third": "Sn", "third_percent": 7, "fourth": "Hf", "fourth_percent": 10}, "nominal_atomic_percent": {"Hf": 3.97, "In": 27.78, "O": 60.32, "Sn": 2.78, "Zn": 5.16}, "method": "One cell of this glass, which learned potentials quenched from the melt and DFT then relaxed. One cell's values scatter about the glass's. Springs kept the hot anions from pairing. So fast a quench leaves more disorder than a real glass has, and the composition may really crystallise or unmix. VASP then calculated the cells in r²SCAN+rVV10 at one k-point, without spin. A cell counts as relaxed if no force is over 0.15 eV/Å. A learned potential proposes how the ions follow a strain or a field, and directions in which it slides are pinned. That can leave one cell's modulus a fifth too high. The moduli are Voigt's averages, an upper bound. Neighbours are counted within 1.32 times the cation's usual distance to its three nearest anions, and their means are over the cations. The mean bond length averages each kind of bond's median. The formation energy is from the elements' crystals and molecules, whose runs had their own cutoff and k-meshes, with no correction. The electrons' responses are plain r²SCAN's. ε∞ is from our DFT code, by perturbation theory on a 3×3×3 mesh, with the cells as VASP had relaxed them. The ions' part of κ is VASP's, with Born charges from a finite field at one k-point. The spectrum is VASP's, of independent electrons on a 3×3×3 mesh, with the empty bands raised by HSE06's shift. Tauc's line is fitted where α is 30,000 to 200,000 per cm, and no gap is given where it ends well below the cells' lowest transitions. The index is at 633 nm, from our DFT code's ε∞, with that spectrum's dispersion.", "check_against_measurements": {"summary": "Against measurements on dense films and bulk glasses of oxides and oxynitrides, this method's mean error, and its root-mean-square error in a change, were: density 1% low and 5% (45 cases); Young's modulus 18% low and 21% (29 cases); index 1% high and 3% (34 cases); dielectric constant κ 3% low and 37% (76 cases); Tauc gap 13% low and 23% (31 cases, and 1 with no value). Over amorphous materials of all sorts, they were 1% high and 2% for 50 bond lengths, and 1% high and 13% for 53 coordination numbers. No formation energy or thermal conductivity was compared. Those cases had ε∞ from VASP's finite field at one k-point, so the index and κ with our DFT code's ε∞ haven't been compared with measurements.", "properties": {"density": {"bar": "met", "least_change_taken_as_resolved": "12%"}, "Young's modulus": {"bar": "missed, with an error in a change of 21% (23% among films), against a bar of 11% and 64% for predicting no change", "least_change_taken_as_resolved": "26%"}, "refractive index": {"bar": "missed, with an error in a change of 4.1% among films, against a bar of 3.5% and 19% for predicting no change", "least_change_taken_as_resolved": "7%"}, "dielectric constant κ": {"bar": "missed, with an error in a change of 37% (45% among films), against a bar of 15% and 90% for predicting no change", "least_change_taken_as_resolved": "57%"}, "mean bond length": {"bar": "missed, with an error in a change of 2.7% among films, against a bar of 2% and 22% for predicting no change", "least_change_taken_as_resolved": "4%"}, "mean coordination number": {"bar": "missed, with an error in a change of 13% (15% among films), against a bar of 10% and 69% for predicting no change", "least_change_taken_as_resolved": "17%"}}}, "atoms_in_the_cell": {"Hf": 4, "In": 28, "O": 61, "Sn": 3, "Zn": 5}, "density_g_per_cm3": 7.143, "youngs_modulus_gpa": 122.192, "mean_coordination": 5.7, "mean_bond_length_angstrom": 2.133, "formation_energy_ev_per_atom": -1.983, "static_dielectric_constant": 16.408, "refractive_index": 2.189, "bulk_modulus_gpa": 124.75, "shear_modulus_gpa": 45.705, "electronic_dielectric_constant": 4.52, "hse06_gap_between_levels_at_gamma_ev": 2.023, "failures": [], "structure_from_the_learned_potential": {"cubic_cell_side_angstrom": 10.929, "positions_angstrom": {"Hf": [[10.106, 0.55, 5.23], [9.894, 6.456, 8.268], [7.206, 2.397, 4.951], [9.075, 8.331, 5.512]], "In": [[1.425, 4.537, 9.199], [0.947, 5.994, 5.531], [3.539, 7.672, 2.961], [7.758, 3.222, 9.438], [3.561, 10.141, 8.378], [6.314, 4.75, 1.738], [9.295, 5.553, 0.574], [7.984, 0.374, 8.0], [1.713, 1.522, 7.501], [0.199, 0.004, 2.145], [2.666, 10.301, 4.679], [4.267, 2.401, 2.603], [2.622, 2.029, 10.761], [8.807, 9.083, 0.109], [10.64, 0.786, 9.917], [1.217, 4.731, 2.264], [5.733, 0.353, 10.883], [4.87, 2.867, 8.229], [5.636, 9.724, 5.671], [8.65, 2.363, 1.779], [7.361, 10.66, 3.006], [7.056, 8.087, 8.662], [4.401, 5.011, 4.91], [1.61, 2.723, 4.671], [9.146, 4.851, 3.806], [6.749, 7.627, 2.88], [0.72, 9.187, 7.447], [0.136, 8.023, 2.917]], "O": [[3.985, 10.857, 6.471], [1.364, 0.481, 0.451], [6.528, 1.42, 9.29], [8.267, 4.109, 5.647], [1.847, 9.625, 2.825], [1.054, 2.479, 9.298], [5.286, 3.22, 4.275], [5.996, 2.36, 6.593], [4.083, 8.795, 4.627], [8.678, 1.221, 3.734], [5.159, 8.709, 1.957], [9.3, 2.019, 8.719], [7.548, 3.554, 3.148], [3.544, 4.493, 8.733], [8.264, 7.264, 7.14], [6.817, 1.098, 1.546], [7.936, 6.073, 2.172], [9.171, 10.253, 9.396], [8.445, 1.322, 6.201], [2.8, 8.362, 7.527], [0.083, 8.059, 9.11], [1.118, 10.689, 5.959], [0.086, 2.179, 6.251], [9.64, 0.782, 0.903], [1.751, 6.803, 3.635], [2.92, 2.757, 6.379], [1.37, 10.739, 8.673], [6.561, 9.781, 7.529], [7.234, 8.703, 4.646], [6.637, 9.205, 10.499], [5.229, 6.184, 0.489], [5.16, 6.179, 3.31], [10.795, 7.501, 6.506], [5.068, 7.516, 8.963], [6.119, 0.503, 4.488], [7.94, 3.915, 0.411], [3.953, 0.922, 1.117], [0.29, 4.423, 4.356], [0.387, 1.321, 3.703], [8.554, 7.155, 9.993], [4.106, 9.881, 10.345], [6.185, 4.33, 8.789], [0.277, 6.459, 1.428], [9.577, 9.937, 6.612], [8.126, 9.023, 2.063], [10.112, 9.623, 4.048], [2.429, 6.464, 9.595], [9.71, 6.872, 4.191], [10.116, 4.037, 1.968], [5.395, 5.922, 6.578], [2.875, 5.785, 6.126], [2.835, 3.96, 3.367], [4.907, 3.494, 0.942], [2.814, 8.041, 0.829], [3.203, 1.268, 4.021], [0.303, 5.051, 7.417], [10.825, 8.946, 0.931], [8.741, 4.759, 8.237], [3.621, 1.397, 8.985], [2.182, 4.052, 0.392], [10.753, 5.635, 10.014]], "Sn": [[3.739, 6.482, 7.824], [4.87, 8.072, 0.02], [1.075, 7.457, 10.735]], "Zn": [[9.755, 3.418, 7.1], [7.066, 5.101, 7.133], [4.006, 4.874, 10.692], [2.818, 10.155, 1.065], [4.433, 1.694, 5.563]]}}, "structure_relaxed_by_dft": {"cubic_cell_side_angstrom": 10.911, "positions_angstrom": {"Hf": [[10.096, 0.562, 5.221], [9.867, 6.444, 8.256], [7.2, 2.405, 4.937], [9.051, 8.321, 5.501]], "In": [[1.417, 4.529, 9.184], [0.932, 5.983, 5.52], [3.537, 7.648, 2.958], [7.731, 3.221, 9.412], [3.576, 10.123, 8.368], [6.294, 4.736, 1.753], [9.265, 5.54, 0.561], [7.969, 0.378, 7.978], [1.742, 1.526, 7.501], [0.183, 0.003, 2.139], [2.65, 10.28, 4.668], [4.281, 2.38, 2.603], [2.625, 2.038, 10.759], [8.793, 9.084, 0.105], [10.629, 0.781, 9.893], [1.22, 4.723, 2.259], [5.724, 0.351, 10.868], [4.846, 2.873, 8.192], [5.613, 9.699, 5.666], [8.633, 2.353, 1.756], [7.357, 10.635, 3.008], [7.038, 8.08, 8.647], [4.384, 4.994, 4.91], [1.623, 2.722, 4.663], [9.135, 4.845, 3.785], [6.742, 7.61, 2.869], [0.729, 9.168, 7.44], [0.139, 8.011, 2.912]], "O": [[3.964, 10.848, 6.461], [1.355, 0.497, 0.461], [6.515, 1.412, 9.275], [8.25, 4.121, 5.63], [1.832, 9.6, 2.821], [1.052, 2.472, 9.29], [5.289, 3.218, 4.267], [6.006, 2.358, 6.586], [4.067, 8.767, 4.627], [8.674, 1.226, 3.722], [5.155, 8.705, 1.961], [9.291, 2.017, 8.719], [7.534, 3.543, 3.135], [3.528, 4.488, 8.714], [8.24, 7.257, 7.124], [6.791, 1.098, 1.558], [7.935, 6.06, 2.171], [9.168, 10.224, 9.356], [8.456, 1.365, 6.201], [2.803, 8.349, 7.509], [0.092, 8.034, 9.092], [1.1, 10.66, 5.948], [0.118, 2.174, 6.244], [9.595, 0.746, 0.884], [1.75, 6.783, 3.632], [2.953, 2.77, 6.374], [1.38, 10.715, 8.669], [6.529, 9.77, 7.522], [7.21, 8.685, 4.64], [6.629, 9.193, 10.487], [5.234, 6.174, 0.497], [5.16, 6.157, 3.31], [10.766, 7.494, 6.498], [5.056, 7.501, 8.953], [6.119, 0.5, 4.497], [7.904, 3.906, 0.409], [3.947, 0.911, 1.124], [0.288, 4.409, 4.333], [0.395, 1.322, 3.686], [8.54, 7.141, 9.973], [4.091, 9.861, 10.333], [6.16, 4.332, 8.765], [0.274, 6.447, 1.429], [9.522, 9.94, 6.591], [8.125, 8.999, 2.06], [10.089, 9.611, 4.043], [2.434, 6.466, 9.594], [9.7, 6.862, 4.186], [10.105, 4.017, 1.938], [5.382, 5.938, 6.56], [2.858, 5.769, 6.118], [2.845, 3.953, 3.356], [4.891, 3.479, 0.932], [2.816, 8.013, 0.842], [3.196, 1.261, 4.018], [0.3, 5.047, 7.405], [10.81, 8.936, 0.917], [8.723, 4.749, 8.225], [3.618, 1.398, 8.98], [2.173, 4.055, 0.396], [10.725, 5.617, 9.996]], "Sn": [[3.726, 6.474, 7.81], [4.859, 8.06, 0.025], [1.075, 7.452, 10.727]], "Zn": [[9.74, 3.397, 7.095], [7.056, 5.096, 7.107], [4.006, 4.869, 10.668], [2.811, 10.141, 1.069], [4.444, 1.68, 5.549]]}}, "run_times": ["r²SCAN response to a field in our DFT code, 4 runs (100 to 101 atoms): 32 to 34 s each on one H100."]}